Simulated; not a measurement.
{"formula": "SrCa3Ge2", "space_group": "Pmc2_1", "property": "elastic stiffness", "method": {"name": "r²SCAN, from the stresses under strains of about 1% with the atoms relaxed, at 0 K", "program": "dft", "known_error": "In our tests of r²SCAN on semiconductors and insulators without moments, the bulk modulus was typically 6% from the measured one (167 crystals), and the shear modulus 4%, mostly too high (57)."}, "notes": ["The constants are the independent ones, in Voigt's notation, with x along a and y in the plane of a and b.", "The first three moduli are a polycrystal's, as Hill's means of Reuss's and Voigt's bounds, and they give the sound speeds and the Debye temperature. The hydrostatic bulk modulus is a single crystal's, in the limit of zero pressure. The minimum conductivity is Cahill's estimate of what vibrations alone would carry in the same solid fully disordered, at high temperature, and isn't the crystal's.", "An elastically stable crystal can still have unstable vibrations."], "values": {"bulk_modulus_GPa": 37.3, "shear_modulus_GPa": 23.5, "young_modulus_GPa": 58.2, "poisson_ratio": 0.24, "elastically_stable": true, "elastic_constants_GPa": {"C11": 71.9, "C12": 30.2, "C13": 19.2, "C22": 65.8, "C23": 20.6, "C33": 60.5, "C44": 21.8, "C55": 31.6, "C66": 22.9}, "density_g_per_cm3": 3.35, "hydrostatic_bulk_modulus_GPa": 37.0, "bulk_modulus_bounds_GPa": [37.0, 37.6], "shear_modulus_bounds_GPa": [23.1, 23.8], "universal_anisotropy_index": 0.16, "bulk_over_shear_modulus": 1.59, "young_moduli_along_x_y_z_GPa": [56.3, 50.3, 52.4], "linear_compressibilities_along_x_y_z_per_TPa": [7.41, 8.24, 11.4], "longitudinal_sound_speed_km_per_s": 4.53, "transverse_sound_speed_km_per_s": 2.65, "mean_sound_speed_km_per_s": 2.94, "debye_temperature_K": 284, "minimum_lattice_thermal_conductivity_W_per_m_K": 0.58}, "structure": {"cell": {"a": 4.894, "b": 9.051, "c": 7.909}, "sites": [["Sr", "2a", 0, 0.071, 0], ["Ca", "2a", 0, 0.33, 0.3693], ["Ca", "2b", 0.5, 0.1798, 0.6684], ["Ca", "2b", 0.5, 0.4262, 0.0429], ["Ge", "2a", 0, 0.3563, 0.7557], ["Ge", "2b", 0.5, 0.1489, 0.2795]], "relaxed_in": "r²SCAN", "starting_structure": "a calculated one from the Alexandria database"}, "ground_state": {"method": "r²SCAN", "program": "dft", "energy_above_hull_meV_per_atom": 6, "magnetic_order": "none"}, "notes_on_the_results": {"notes": ["The remaining notes are on the crystal's structure and ground state.", "At its size, the gap in r²SCAN is typically 20 to 40% too narrow, by our tests, and can be under half the real one."]}, "run_times": {"this_property": ["r²SCAN relaxation in a fixed cell for the elastic constants, 7 runs (12 atoms, 168 k-points): from 19 s (3 steps) to 56 s (4 steps) on 16 vCPUs (AMD EPYC), summing to 5.0 min.", "r²SCAN single point for the elastic constants (12 atoms, 168 k-points): 43 s on 4 vCPUs (AMD EPYC).", "Together these used 84 vCPU-minutes."]}}